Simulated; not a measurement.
{"material": "amorphous Y₀.₇La₀.₃O₁.₀₉N₀.₂₇ on Si", "family": "amorphous insulators on silicon, germanium and other cubic channels", "design": {"channel": "Si", "host": "Y", "guest": "La", "share": 0.3, "nitrogen": 0.2}, "what": "one periodic stack of amorphous Y₀.₇La₀.₃O₁.₀₉N₀.₂₇ and Si(001), with two interfaces", "formula": "La14Y32N16O61Si88", "method": "A stack is periodic, with two abrupt interfaces on Si(001), and has no native oxide, interlayer, hydrogen or fixed charge. The insulator has just enough extra anions to take the electrons of the faces' cut bonds. The insulator was melted and quenched between the faces by the learned potential PET-MAD, with every mass set to 25 u, under restraints that keep the channel whole, its back bonds free of anions, the anions apart and the film unpolarised. Then r²SCAN relaxed it for up to about eight steps at one k-point, with the channel's inner planes held, and lined up the two sides by the potentials at their atoms. The insulator's edges are medians over 6 cells of the glass alone, which PET-MAD quenched and r²SCAN relaxed. They are from PBE0 with 1/ε∞ of exact exchange, in one snapshot of PET-MAD's zero-point and 300 K vibrations. The channel's edges are HSE06's at r²SCAN's lattice, with the valence edge raised as spin–orbit coupling raises r²SCAN's. The code is our DFT code, but for the channel's lattice and spin–orbit shift and the glass's ε∞, which are VASP's.", "check_against_measurements": {"summary": "This method failed its check, against internal photoemission from one group on 12 channels and photoemission from seven groups on silicon. Between channels, a change in the insulator's conduction edge over the channel's valence edge was 0.68 eV off (root mean square), where 0.5 was allowed and predicting no change gives 0.70. A change of insulator was 0.69 eV off for electrons, against 0.64, and 0.87 for holes, against 0.92. Without silica, both were about twice as far off as predicting no change. Against internal photoemission, the conduction edges of insulators other than silica lay 0.5 eV too low on silicon, on average, and 0.5 eV too high on germanium. Barriers for holes were 0.7 eV too high on average, and Al₂O₃'s and HfO₂'s on silicon 0.9 to 2.3 eV too high. Nine of the alloy channels weren't compared, SiGe among them. The channel's gap, which the barrier for electrons subtracts, is unchecked, as are the density, the permittivity and the bonds.", "properties": {}}, "caveats": ["The potential feels no long-range field, and it sets where the ions near the interface end up, and so the interface's dipole. Melting eight pairs again in r²SCAN moved their mean barriers by up to 0.7 eV, and the standard errors leave that out.", "A stack has a gap if r²SCAN gives it over 0.3 eV at its one k-point. The others are averaged in, and the mean is unsound if they are the majority.", "By our own rule, a cell is partly crystallised if its cations' strongest Bragg peak is over half a perfect crystal's. Glassy ones have 0.15 to 0.4 of it, and some lie between.", "The hybrid's gaps of these glasses can miss those of real films by about 2 eV either way. Silica's is 9.9 eV against a measured 8.9 (Afanas'ev and Stesmans, 2000)."], "against_photoemission": "This very pair wasn't compared. In the check's Y₂O₃ on Si, the insulator's conduction edge over the channel's valence edge is 0.13 eV below the median of 2 series of measurements (whose values span 0.4 eV), and the barrier for holes is 0.14 eV below the median of 2 series of measurements (whose values span 0.8 eV). Nitrogen moves the valence edge, and this design may miss by another amount.", "this_stack": {"electron_barrier_ev": 1.146, "hole_barrier_ev": 1.474, "r2scan_gap_at_one_k_point_ev": 1.165}, "mean_of_all_stacks": {"electron_barrier_ev": 1.374, "hole_barrier_ev": 1.248, "percent_with_a_gap": 70.0}, "partly_crystallised": false, "strongest_bragg_peak_of_the_cations": 0.246, "mean_atom_of_the_channel_faces": {"bonds_to_insulator_anions": 2.0, "bonds_to_insulator_cations": 0.0, "bonds_along_the_face": 0.0, "share_with_under_four_bonds": 0.0}, "largest_force_left_ev_angstrom": 0.511, "quench_ps": 13.8, "structure_from_learned_potential": {"lattice_angstrom": [[10.88, 0.0, 0.0], [0.0, 10.88, 0.0], [0.0, 0.0, 32.298]], "sites_fractional": [["Si", 0.0368, 0.0313, 0.4254], ["Si", 0.2408, 0.2257, 0.4213], ["Si", 0.9758, 0.4783, 0.4189], ["Si", 0.2662, 0.7718, 0.4189], ["Si", 0.4819, 0.9838, 0.4207], ["Si", 0.774, 0.2676, 0.4204], ["Si", 0.5228, 0.5214, 0.4239], ["Si", 0.7336, 0.7245, 0.4182], ["Si", 0.1258, 0.3684, 0.3807], ["Si", 0.377, 0.1227, 0.3775], ["Si", 0.1252, 0.8824, 0.3788], ["Si", 0.3787, 0.6252, 0.3807], ["Si", 0.6238, 0.3735, 0.381], ["Si", 0.8873, 0.1277, 0.3803], ["Si", 0.6256, 0.8735, 0.3797], ["Si", 0.8738, 0.6198, 0.3761], ["Si", 0.0029, 0.2514, 0.336], ["Si", 0.2507, 0.0002, 0.3357], ["Si", 0.0007, 0.7523, 0.3373], ["Si", 0.2499, 0.4986, 0.3389], ["Si", 0.5008, 0.2511, 0.3373], ["Si", 0.7544, 0.0021, 0.3387], ["Si", 0.5001, 0.7501, 0.3368], ["Si", 0.7452, 0.4972, 0.336], ["Si", 0.125, 0.125, 0.2947], ["Si", 0.375, 0.375, 0.2947], ["Si", 0.125, 0.625, 0.2947], ["Si", 0.375, 0.875, 0.2947], ["Si", 0.625, 0.125, 0.2947], ["Si", 0.875, 0.375, 0.2947], ["Si", 0.625, 0.625, 0.2947], ["Si", 0.875, 0.875, 0.2947], ["Si", 0.0, 0.0, 0.2526], ["Si", 0.25, 0.25, 0.2526], ["Si", 0.0, 0.5, 0.2526], ["Si", 0.25, 0.75, 0.2526], ["Si", 0.5, 0.0, 0.2526], ["Si", 0.75, 0.25, 0.2526], ["Si", 0.5, 0.5, 0.2526], ["Si", 0.75, 0.75, 0.2526], ["Si", 0.125, 0.375, 0.2105], ["Si", 0.375, 0.125, 0.2105], ["Si", 0.125, 0.875, 0.2105], ["Si", 0.375, 0.625, 0.2105], ["Si", 0.625, 0.375, 0.2105], ["Si", 0.875, 0.125, 0.2105], ["Si", 0.625, 0.875, 0.2105], ["Si", 0.875, 0.625, 0.2105], ["Si", 0.0, 0.25, 0.1684], ["Si", 0.25, 0.0, 0.1684], ["Si", 0.0, 0.75, 0.1684], ["Si", 0.25, 0.5, 0.1684], ["Si", 0.5, 0.25, 0.1684], ["Si", 0.75, 0.0, 0.1684], ["Si", 0.5, 0.75, 0.1684], ["Si", 0.75, 0.5, 0.1684], ["Si", 0.125, 0.125, 0.1263], ["Si", 0.375, 0.375, 0.1263], ["Si", 0.125, 0.625, 0.1263], ["Si", 0.375, 0.875, 0.1263], ["Si", 0.625, 0.125, 0.1263], ["Si", 0.875, 0.375, 0.1263], ["Si", 0.625, 0.625, 0.1263], ["Si", 0.875, 0.875, 0.1263], ["Si", 0.9926, 0.005, 0.0832], ["Si", 0.2457, 0.2568, 0.083], ["Si", 0.9982, 0.497, 0.0822], ["Si", 0.2447, 0.7559, 0.0842], ["Si", 0.4952, 0.0012, 0.082], ["Si", 0.7456, 0.2567, 0.0831], ["Si", 0.4952, 0.5012, 0.084], ["Si", 0.7469, 0.7539, 0.0818], ["Si", 0.12, 0.3736, 0.0361], ["Si", 0.3622, 0.1267, 0.0414], ["Si", 0.117, 0.879, 0.0417], ["Si", 0.3625, 0.6234, 0.0427], ["Si", 0.6159, 0.3786, 0.0402], ["Si", 0.8662, 0.1315, 0.0398], ["Si", 0.6192, 0.879, 0.0365], ["Si", 0.8664, 0.617, 0.0408], ["Si", 0.0152, 0.2198, 0.9938], ["Si", 0.2216, 0.0188, 0.9972], ["Si", 0.0001, 0.7382, 0.0021], ["Si", 0.2177, 0.5344, 0.9957], ["Si", 0.4971, 0.2412, 0.9994], ["Si", 0.7161, 0.0427, 0.995], ["Si", 0.5049, 0.7216, 0.0004], ["Si", 0.7247, 0.5138, 0.9946], ["N", 0.2139, 0.7344, 0.4663], ["Y", 0.6923, 0.5377, 0.5119], ["N", 0.2894, 0.1454, 0.8792], ["O", 0.7269, 0.5961, 0.6857], ["O", 0.1618, 0.1776, 0.7965], ["O", 0.335, 0.7391, 0.5442], ["N", 0.8223, 0.3675, 0.8619], ["O", 0.6665, 0.8225, 0.6183], ["O", 0.8839, 0.8047, 0.6982], ["O", 0.5288, 0.0333, 0.4663], ["O", 0.1826, 0.5938, 0.7806], ["O", 0.3546, 0.4375, 0.8571], ["O", 0.437, 0.499, 0.6984], ["La", 0.46, 0.0794, 0.9175], ["Y", 0.1507, 0.0391, 0.7431], ["Y", 0.6598, 0.2932, 0.8205], ["O", 0.7926, 0.1457, 0.802], ["Y", 0.7746, 0.2409, 0.5737], ["Y", 0.1848, 0.5627, 0.848], ["O", 0.8555, 0.0834, 0.6191], ["O", 0.9727, 0.2912, 0.9504], ["Y", 0.9728, 0.253, 0.8297], ["O", 0.1016, 0.3736, 0.8698], ["O", 0.7121, 0.1929, 0.4589], ["Y", 0.4889, 0.8034, 0.8473], ["Y", 0.3353, 0.2622, 0.824], ["Y", 0.5055, 0.246, 0.4903], ["O", 0.4242, 0.2932, 0.958], ["O", 0.1394, 0.8795, 0.897], ["N", 0.0009, 0.5499, 0.71], ["O", 0.4056, 0.3598, 0.6268], ["La", 0.6988, 0.7907, 0.9287], ["La", 0.8454, 0.9384, 0.8198], ["Y", 0.116, 0.4159, 0.7446], ["O", 0.6123, 0.6656, 0.5519], ["La", 0.6254, 0.4239, 0.6491], ["O", 0.0987, 0.8627, 0.5331], ["N", 0.9666, 0.8039, 0.609], ["Y", 0.2826, 0.4967, 0.6508], ["O", 0.6642, 0.9899, 0.709], ["La", 0.7821, 0.6024, 0.8379], ["O", 0.828, 0.409, 0.6058], ["Y", 0.7611, 0.9922, 0.4742], ["O", 0.4522, 0.7399, 0.9534], ["La", 0.8082, 0.1627, 0.7293], ["O", 0.0483, 0.9148, 0.7887], ["O", 0.7887, 0.7873, 0.46], ["Y", 0.0406, 0.7313, 0.7474], ["Y", 0.9457, 0.4646, 0.9091], ["O", 0.3574, 0.9321, 0.811], ["Y", 0.7, 0.7826, 0.7269], ["O", 0.3274, 0.691, 0.8764], ["Y", 0.3442, 0.8624, 0.6828], ["Y", 0.9937, 0.0243, 0.5678], ["O", 0.6409, 0.4844, 0.7882], ["Y", 0.1712, 0.2531, 0.5127], ["O", 0.8322, 0.685, 0.772], ["O", 0.9815, 0.0707, 0.8631], ["O", 0.1176, 0.6501, 0.9822], ["N", 0.1515, 0.8575, 0.7024], ["La", 0.4319, 0.5747, 0.7616], ["Y", 0.2534, 0.767, 0.9347], ["O", 0.3205, 0.2945, 0.4579], ["O", 0.8678, 0.3796, 0.4356], ["Y", 0.9906, 0.4641, 0.5605], ["La", 0.0457, 0.2382, 0.6446], ["O", 0.6184, 0.6256, 0.987], ["La", 0.2119, 0.2823, 0.9257], ["O", 0.9605, 0.9583, 0.4615], ["O", 0.9343, 0.3447, 0.7668], ["O", 0.4763, 0.7777, 0.7273], ["O", 0.478, 0.4857, 0.4714], ["O", 0.8413, 0.844, 0.8802], ["Y", 0.1519, 0.7428, 0.5927], ["N", 0.9874, 0.2411, 0.5491], ["O", 0.9944, 0.6069, 0.8667], ["Y", 0.6602, 0.0101, 0.6402], ["O", 0.578, 0.2407, 0.8787], ["Y", 0.1805, 0.9968, 0.8441], ["N", 0.145, 0.1257, 0.448], ["O", 0.6405, 0.6145, 0.4375], ["N", 0.6097, 0.6577, 0.8759], ["O", 0.3264, 0.3842, 0.7654], ["Y", 0.4852, 0.7635, 0.5948], ["La", 0.281, 0.9117, 0.5051], ["Y", 0.7955, 0.7795, 0.569], ["O", 0.6054, 0.1825, 0.6097], ["O", 0.2658, 0.513, 0.948], ["N", 0.605, 0.1431, 0.9786], ["O", 0.7861, 0.0149, 0.9502], ["La", 0.7408, 0.2607, 0.9256], ["O", 0.9324, 0.7948, 0.962], ["La", 0.4262, 0.2736, 0.7177], ["O", 0.306, 0.9504, 0.962], ["Y", 0.913, 0.6357, 0.6573], ["O", 0.1814, 0.4487, 0.5266], ["N", 0.1491, 0.0742, 0.6114], ["Y", 0.3032, 0.5787, 0.5001], ["Y", 0.9728, 0.9599, 0.9218], ["O", 0.4985, 0.1907, 0.7835], ["O", 0.3286, 0.7015, 0.6335], ["O", 0.3564, 0.1675, 0.532], ["Y", 0.802, 0.4844, 0.7394], ["O", 0.6332, 0.8612, 0.7937], ["N", 0.0041, 0.1171, 0.7014], ["Y", 0.4939, 0.9873, 0.7656], ["O", 0.356, 0.0528, 0.7163], ["O", 0.7995, 0.9628, 0.5366], ["La", 0.3733, 0.1525, 0.6051], ["O", 0.4481, 0.9505, 0.6234], ["Y", 0.9966, 0.9357, 0.6638], ["La", 0.4762, 0.5233, 0.909], ["O", 0.6435, 0.3435, 0.528], ["N", 0.7612, 0.4698, 0.9463], ["O", 0.5663, 0.9204, 0.8913], ["N", 0.1105, 0.1077, 0.973], ["N", 0.6821, 0.325, 0.7059], ["O", 0.2028, 0.3422, 0.6862], ["N", 0.8796, 0.617, 0.5295], ["Y", 0.9917, 0.7368, 0.484], ["O", 0.3731, 0.8815, 0.4326], ["O", 0.1017, 0.5529, 0.6107], ["O", 0.0301, 0.5572, 0.456]]}, "structure_after_r2scan": {"lattice_angstrom": [[10.88, 0.0, 0.0], [0.0, 10.88, 0.0], [0.0, 0.0, 32.298]], "sites_fractional": [["Si", 0.0367, 0.0233, 0.427], ["Si", 0.2299, 0.2232, 0.4255], ["Si", 0.982, 0.468, 0.4207], ["Si", 0.2696, 0.7677, 0.42], ["Si", 0.4843, 0.9767, 0.422], ["Si", 0.7778, 0.2646, 0.4218], ["Si", 0.5259, 0.5146, 0.4221], ["Si", 0.7313, 0.723, 0.4194], ["Si", 0.1237, 0.3601, 0.3796], ["Si", 0.377, 0.1242, 0.3818], ["Si", 0.1299, 0.8798, 0.3797], ["Si", 0.3788, 0.6208, 0.3805], ["Si", 0.6292, 0.3697, 0.3804], ["Si", 0.8893, 0.1236, 0.3815], ["Si", 0.6252, 0.87, 0.3793], ["Si", 0.88, 0.6201, 0.3798], ["Si", 0.9993, 0.2474, 0.3354], ["Si", 0.2527, 0.0027, 0.3369], ["Si", 0.0021, 0.7523, 0.338], ["Si", 0.2483, 0.4957, 0.3386], ["Si", 0.4996, 0.2487, 0.338], ["Si", 0.754, 0.001, 0.3389], ["Si", 0.4989, 0.7479, 0.3365], ["Si", 0.7503, 0.4993, 0.3372], ["Si", 0.125, 0.125, 0.2947], ["Si", 0.375, 0.375, 0.2947], ["Si", 0.125, 0.625, 0.2947], ["Si", 0.375, 0.875, 0.2947], ["Si", 0.625, 0.125, 0.2947], ["Si", 0.875, 0.375, 0.2947], ["Si", 0.625, 0.625, 0.2947], ["Si", 0.875, 0.875, 0.2947], ["Si", 0.0, 0.0, 0.2526], ["Si", 0.25, 0.25, 0.2526], ["Si", 0.0, 0.5, 0.2526], ["Si", 0.25, 0.75, 0.2526], ["Si", 0.5, 0.0, 0.2526], ["Si", 0.75, 0.25, 0.2526], ["Si", 0.5, 0.5, 0.2526], ["Si", 0.75, 0.75, 0.2526], ["Si", 0.125, 0.375, 0.2105], ["Si", 0.375, 0.125, 0.2105], ["Si", 0.125, 0.875, 0.2105], ["Si", 0.375, 0.625, 0.2105], ["Si", 0.625, 0.375, 0.2105], ["Si", 0.875, 0.125, 0.2105], ["Si", 0.625, 0.875, 0.2105], ["Si", 0.875, 0.625, 0.2105], ["Si", 0.0, 0.25, 0.1684], ["Si", 0.25, 0.0, 0.1684], ["Si", 0.0, 0.75, 0.1684], ["Si", 0.25, 0.5, 0.1684], ["Si", 0.5, 0.25, 0.1684], ["Si", 0.75, 0.0, 0.1684], ["Si", 0.5, 0.75, 0.1684], ["Si", 0.75, 0.5, 0.1684], ["Si", 0.125, 0.125, 0.1263], ["Si", 0.375, 0.375, 0.1263], ["Si", 0.125, 0.625, 0.1263], ["Si", 0.375, 0.875, 0.1263], ["Si", 0.625, 0.125, 0.1263], ["Si", 0.875, 0.375, 0.1263], ["Si", 0.625, 0.625, 0.1263], ["Si", 0.875, 0.875, 0.1263], ["Si", 0.9959, 0.0025, 0.0837], ["Si", 0.2486, 0.2539, 0.0835], ["Si", 0.001, 0.4952, 0.0833], ["Si", 0.2474, 0.7531, 0.0848], ["Si", 0.4984, 0.9994, 0.0826], ["Si", 0.7488, 0.2535, 0.0836], ["Si", 0.4986, 0.4984, 0.0846], ["Si", 0.7491, 0.7519, 0.0826], ["Si", 0.1221, 0.3702, 0.0375], ["Si", 0.3677, 0.1247, 0.0423], ["Si", 0.1215, 0.8767, 0.0427], ["Si", 0.3668, 0.6203, 0.0439], ["Si", 0.6209, 0.3762, 0.0412], ["Si", 0.8711, 0.1284, 0.0404], ["Si", 0.6233, 0.8768, 0.0375], ["Si", 0.8708, 0.6156, 0.0426], ["Si", 0.0219, 0.2154, 0.9952], ["Si", 0.2296, 0.0137, 0.9989], ["Si", 0.0063, 0.7342, 0.0039], ["Si", 0.2225, 0.5289, 0.9975], ["Si", 0.5044, 0.238, 0.0008], ["Si", 0.7229, 0.0369, 0.9965], ["Si", 0.5118, 0.7174, 0.0023], ["Si", 0.7329, 0.5106, 0.9969], ["N", 0.2091, 0.7225, 0.4654], ["Y", 0.6943, 0.5415, 0.5097], ["N", 0.2992, 0.1341, 0.8811], ["O", 0.7385, 0.587, 0.6892], ["O", 0.1755, 0.1616, 0.7983], ["O", 0.3357, 0.7597, 0.5504], ["N", 0.8326, 0.3539, 0.8647], ["O", 0.6786, 0.8101, 0.6206], ["O", 0.8981, 0.7878, 0.701], ["O", 0.541, 0.0251, 0.466], ["O", 0.1982, 0.5832, 0.7808], ["O", 0.3595, 0.4237, 0.8597], ["O", 0.4408, 0.493, 0.6997], ["La", 0.4705, 0.0719, 0.9189], ["Y", 0.1651, 0.0258, 0.7426], ["Y", 0.6731, 0.2801, 0.8206], ["O", 0.8082, 0.134, 0.8018], ["Y", 0.7754, 0.2487, 0.5731], ["Y", 0.1935, 0.552, 0.8489], ["O", 0.8777, 0.0638, 0.6226], ["O", 0.9798, 0.2844, 0.9517], ["Y", 0.9849, 0.2408, 0.8307], ["O", 0.1091, 0.3645, 0.8709], ["O", 0.7182, 0.1921, 0.4612], ["Y", 0.5011, 0.7927, 0.8482], ["Y", 0.3497, 0.2483, 0.8249], ["Y", 0.5161, 0.2544, 0.4876], ["O", 0.4344, 0.2918, 0.9591], ["O", 0.1496, 0.8721, 0.8988], ["N", 0.0118, 0.5364, 0.7113], ["O", 0.4244, 0.3462, 0.6305], ["La", 0.7089, 0.7802, 0.9298], ["La", 0.8583, 0.9249, 0.8196], ["Y", 0.1278, 0.4019, 0.744], ["O", 0.623, 0.6649, 0.5524], ["La", 0.6363, 0.4232, 0.6524], ["O", 0.0852, 0.8454, 0.5329], ["N", 0.9791, 0.7873, 0.6117], ["Y", 0.2946, 0.484, 0.65], ["O", 0.6848, 0.9767, 0.7099], ["La", 0.7903, 0.5912, 0.8389], ["O", 0.8351, 0.4137, 0.6094], ["Y", 0.7573, 0.9865, 0.4761], ["O", 0.4605, 0.7321, 0.9552], ["La", 0.8252, 0.1529, 0.7288], ["O", 0.0598, 0.9034, 0.7888], ["O", 0.7812, 0.7819, 0.4626], ["Y", 0.0514, 0.7198, 0.7473], ["Y", 0.9552, 0.4556, 0.9102], ["O", 0.3707, 0.9211, 0.8124], ["Y", 0.7129, 0.7695, 0.7276], ["O", 0.3367, 0.6796, 0.8777], ["Y", 0.3571, 0.8512, 0.6828], ["Y", 0.9894, 0.0167, 0.5661], ["O", 0.6613, 0.4709, 0.7917], ["Y", 0.1741, 0.2306, 0.5252], ["O", 0.846, 0.6771, 0.7743], ["O", 0.9938, 0.0604, 0.8641], ["O", 0.1239, 0.6453, 0.9854], ["N", 0.1639, 0.8478, 0.7025], ["La", 0.4307, 0.5681, 0.7619], ["Y", 0.2633, 0.7596, 0.9358], ["O", 0.2908, 0.3107, 0.4619], ["O", 0.8684, 0.3785, 0.438], ["Y", 0.9911, 0.4558, 0.5603], ["La", 0.0608, 0.2269, 0.6417], ["O", 0.6278, 0.6232, 0.9907], ["La", 0.221, 0.2743, 0.9255], ["O", 0.9564, 0.9499, 0.462], ["O", 0.9488, 0.3357, 0.769], ["O", 0.4863, 0.7717, 0.7293], ["O", 0.48, 0.4664, 0.468], ["O", 0.8512, 0.8388, 0.8815], ["Y", 0.1609, 0.7217, 0.591], ["N", 0.9732, 0.24, 0.5494], ["O", 0.0057, 0.5972, 0.8679], ["Y", 0.6749, 0.997, 0.6409], ["O", 0.5853, 0.2344, 0.8791], ["Y", 0.1911, 0.9865, 0.8445], ["N", 0.143, 0.1157, 0.4512], ["O", 0.6375, 0.612, 0.4379], ["N", 0.6195, 0.6467, 0.8781], ["O", 0.336, 0.37, 0.7667], ["Y", 0.4919, 0.7599, 0.5945], ["La", 0.2752, 0.899, 0.507], ["Y", 0.8055, 0.7683, 0.5702], ["O", 0.6249, 0.1693, 0.61], ["O", 0.2692, 0.5059, 0.9498], ["N", 0.6117, 0.1378, 0.9814], ["O", 0.7929, 0.0067, 0.9522], ["La", 0.7474, 0.2571, 0.9268], ["O", 0.9389, 0.7881, 0.9634], ["La", 0.4347, 0.2613, 0.7178], ["O", 0.3141, 0.9436, 0.9644], ["Y", 0.9265, 0.6125, 0.6565], ["O", 0.1832, 0.4314, 0.5332], ["N", 0.1729, 0.1099, 0.5888], ["Y", 0.2565, 0.516, 0.4798], ["Y", 0.9804, 0.952, 0.9222], ["O", 0.5106, 0.1779, 0.7843], ["O", 0.3402, 0.6882, 0.6342], ["O", 0.3883, 0.1731, 0.5295], ["Y", 0.8155, 0.4743, 0.7415], ["O", 0.6445, 0.8484, 0.7958], ["N", 0.0245, 0.1071, 0.7], ["Y", 0.506, 0.9737, 0.766], ["O", 0.3683, 0.0408, 0.7176], ["O", 0.8009, 0.9542, 0.5385], ["La", 0.4026, 0.1479, 0.6005], ["O", 0.4623, 0.9444, 0.6266], ["Y", 0.997, 0.9164, 0.6658], ["La", 0.4818, 0.5125, 0.9098], ["O", 0.65, 0.3486, 0.5284], ["N", 0.772, 0.4676, 0.9489], ["O", 0.5699, 0.908, 0.8939], ["N", 0.1194, 0.1047, 0.9761], ["N", 0.6964, 0.3156, 0.7077], ["O", 0.2143, 0.3304, 0.6855], ["N", 0.886, 0.6093, 0.5279], ["Y", 0.9932, 0.7317, 0.4829], ["O", 0.3774, 0.8733, 0.435], ["O", 0.1053, 0.5362, 0.6135], ["O", 0.0563, 0.5245, 0.4596]]}, "definitions": "The barrier for holes is the channel's valence edge less the insulator's, and that for electrons is the insulator's conduction edge less the channel's. By our own rule, the glass's valence edge passes over one filled level for every 20 anions, which in oxides usually puts it 0.2 to 0.7 eV under the highest, and with nitrogen can put it further. Its conduction edge passes over up to as many empty levels that are spread over fewer than ten atoms.", "run_times": ["r²SCAN and HSE06 on the channel's crystal in our DFT code (8 atoms): 26 s on 16 vCPUs (Intel Xeon).", "melt, quench and vibrations of the glass with PET-MAD, 6 runs (97 atoms): 1,737 to 1,925 s each on 4 vCPUs (AMD EPYC).", "r²SCAN relaxation of the glass in our DFT code, 6 runs (97 atoms): 160 to 676 s each on 16 vCPUs (AMD EPYC, Intel Xeon).", "levels of the glass in our DFT code, once with HSE06 and twice with dielectric-dependent PBE0, 6 runs (97 atoms): 251 to 641 s each on 16 vCPUs (AMD EPYC, Intel Xeon).", "melt and quench of the insulator on the channel with PET-MAD, 10 runs (211 atoms): 468 to 2,856 s each on 16 vCPUs (AMD EPYC, Intel Xeon).", "r²SCAN relaxation of the stack in our DFT code, 10 runs (211 atoms): 147 to 330 s each on 16 vCPUs (AMD EPYC, Intel Xeon)."]}